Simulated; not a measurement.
{"formula": "MgWFe4", "space_group": "F-43m", "property": "band gap", "method": {"name": "HSE06, without phonons or spin–orbit coupling", "program": "dft", "known_error": "In our tests HSE06 closed several narrow gaps, of up to 0.3 eV, and an optical one of 0.75 eV. A zero can also be false where the real crystal has a lower symmetry."}, "notes": ["The remaining notes are on the crystal's structure and ground state.", "r²SCAN puts the magnetic metals Cr, Fe and Co too low in energy beside many of their compounds, so one that has been made can seem unstable, most of all where that element is among its competing phases.", "The magnetic orders were compared without spin–orbit coupling, which is strong on W, and can change which is lowest.", "r²SCAN can give a metal moments that are too large, or that the real one lacks, and can choose the wrong order."], "values": {"band_gap_eV": 0.0}, "structure": {"cell": {"a": 6.791}, "sites": [["Mg", "4a", 0, 0, 0], ["W", "4c", 0.25, 0.25, 0.25], ["Fe", "16e", 0.6254, 0.6254, 0.6254]], "relaxed_in": "r²SCAN", "starting_structure": "a calculated one from the Alexandria database"}, "ground_state": {"method": "r²SCAN", "program": "dft", "energy_above_hull_meV_per_atom": 199, "band_gap_eV": 0.0, "band_gap_with_spin_orbit_eV": 0.0, "magnetic_order": "ferrimagnetic"}, "notes_on_the_results": {"notes": ["Neither spin has a gap at the Fermi level in HSE06."]}, "run_times": {"this_property": ["HSE06 single point with band energies (6 atoms, 6×6×6 k-mesh, bands at 8 k-points, spin-polarised): 43 s on 16 vCPUs (AMD EPYC).", "HSE06 single point (6 atoms, 6×6×6 k-mesh, spin-polarised): 25 s on 16 vCPUs (AMD EPYC).", "Together these used 18 vCPU-minutes."]}}